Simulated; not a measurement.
{"formula": "InN", "space_group": "P6_3mc", "property": "an insulator's onset of absorption, refractive index and limiting solar efficiency", "method": {"name": "an absorption spectrum, starting from the crystal as relaxed in r²SCAN", "program": "dft", "settings": {"gap": "HSE06", "wavelength": 589, "thickness": 500}, "run_in": "r²SCAN", "in_general": "Direct transitions are summed as independent particles, usually on r²SCAN's bands, and all are moved by one shift, to the chosen method's least direct gap. Excitons, local fields, phonons and spin–orbit coupling are left out. Abbe numbers are typically a quarter too high, and absorption near the edge is often only half the measured. The DFT code gives the shifted dielectric function and the gap's transitions, from few k-points, since it interpolates by k·p theory. Our own scripts work out the absorption, indices, Kane energy and a film's limiting efficiency under NREL's ASTM G173 spectrum."}, "caution": "Some of these results are doubtful; see the notes after them.", "values": {"photon_energy_at_which_absorption_reaches_1_per_μm_in_eV": null, "height_of_the_onset_of_absorption_above_the_band_gap_in_eV": null, "Kane_energy_of_the_transition_across_the_least_direct_gap_in_eV": null, "spread_of_the_onset_of_absorption_between_polarisations_in_eV": null, "absorption_coefficient_at_589_nm_in_per_μm": null, "limiting_solar_efficiency_of_a_film_500_nm_thick_in_%": null, "refractive_index_at_589_nm": null, "refractive_index_at_589_nm_if_that_lies_below_the_direct_gap": null, "long-wave_refractive_index_by_independent_particles": null, "electronic_permittivity_by_independent_particles": null, "birefringence_at_589_nm": null, "birefringence_at_589_nm_if_that_lies_below_the_direct_gap": null, "long-wave_birefringence_by_independent_particles": null, "Abbe_number": null}, "structure": {"cell": {"a": 3.548, "c": 5.722}, "sites": [["In", "2b", "1/3", "2/3", 0], ["N", "2b", "1/3", "2/3", 0.3794]], "relaxed_in": "r²SCAN", "starting_structure": "a measured one from the Crystallography Open Database"}, "notes_on_the_results": {"notes": ["Optical spectrum by independent particles, in the DFT code with r²SCAN, without excitons, local fields, phonons or spin–orbit coupling. Every transition is moved up by 0.61 eV, which makes the least direct gap the same as in HSE06, 0.67 eV. That is also its band gap.", "The transition across r²SCAN's least direct gap, at Γ, is allowed: its Kane energy 2|p|²/m is 4.02 eV, as a mean over polarisations (6.0 across c and 0.00 along c). That is summed over the 2 transitions within about 0.03 eV of the lowest. Another strong one lies only 0.06 eV higher, and isn't counted.", "Averaged over polarisations, absorption reaches 1 per μm (10⁴ cm⁻¹) at 0.68 eV, which is 0.01 eV above the band gap of 0.67 eV, and 10 per μm at 1.89 eV. At 589 nm (2.10 eV) it is 11 per μm.", "The polarisations' onsets lie close together: their spread, from where one reaches 1 per μm to where all do, is 0.04 eV.", "Up to 8 eV, the mean ε₂ has peaks of 2.9 at 1.1 eV and 6.6 at 5.5 eV.", "With the ions held, the mean permittivity is 7.98 in the static limit, for a long-wave index of 2.82 and a birefringence of 0.008. At 589 nm the mean refractive index is 2.51 (2.50 across c and 2.54 along c), with a birefringence of 0.046. That photon's energy lies above the direct gap, so the index there is the real part of a complex one, and can change fast with the wavelength. The mean index doesn't rise from 656 nm to 486, where it is 2.55 and 2.47, so it has no Abbe number.", "Sunlight (AM1.5G) offers 61.1 mA/cm² above the band gap of 0.67 eV, of which a film 500 nm thick on a mirror, with no reflection at its front, absorbs 60.4. With only the radiative loss of a perfect absorber with that gap, the film's efficiency would be 22.3%.", "The shift exceeds the gap that it corrects, so the strength of the absorption near the edge is uncertain.", "The unshifted direct gap is under 0.15 eV. The dipoles grow as one over that gap, and a shift doesn't shrink them, so the absorption near the edge can be far too high. These values therefore don't count as results."]}, "run_times": {"this_calculation": ["HSE06 single point with band energies, 2 runs (4 atoms, 320 k-points): 10 s (bands at 1 k-point) and 19 s (bands at 3 k-points) on 16 vCPUs.", "r²SCAN single point with independent-particle optics, 2 runs (4 atoms, 1,152 k-points): 6 s (1 k-point for the optics, 6 empty bands) and 93 s (14 empty bands) on 4 vCPUs (Intel Xeon).", "Together these used 14 vCPU-minutes."]}}